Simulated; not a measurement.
{"formula": "Fe3O4", "space_group": "Fd-3m", "property": "the elastic constants, and the bulk, shear and Young's moduli", "method": {"name": "small strains, starting from the crystal as relaxed in LDA", "program": "our DFT code", "run_in": "LDA", "as_run": ["Our DFT code strained the relaxed crystal, in LDA."], "in_general": "The cell is strained slightly along each independent direction, its atoms are relaxed, and the elastic constants are read from the stresses, in the ground state's own method and magnetic order. The moduli are Hill's means for a dense polycrystal at 0 K. They say how a perfect crystal gives at first, and nothing of when it yields or breaks. Our DFT code, VASP or ABINIT gives the forces and stresses, and our own scripts fit the constants to them. Outside our DFT code they also relax the atoms, and they correct VASP's stress for its cutoff.", "caveats": ["The ground state's runs didn't search the filling of the open d or f shell, so a state of lower energy, perhaps with a gap, may have been missed."]}, "notes": ["Our DFT code strained the relaxed crystal, in LDA."], "values": {"bulk_modulus_in_GPa": 159, "shear_modulus_in_GPa": 54, "Young's_modulus_in_GPa": 145}, "structure": {"origin_choice": 2, "cell": {"a": 8.114}, "sites": [["Fe", "8a", 0.125, 0.125, 0.125], ["Fe", "16d", 0.5, 0.5, 0.5], ["O", "32e", 0.2546, 0.2546, 0.2546]], "relaxed_in": "LDA", "starting_structure": "a measured one from the Crystallography Open Database"}, "notes_on_the_results": {"notes": ["Elastic constants in GPa (atoms relaxed under strains of about 2%): C₁₁ = 216, C₁₂ = 131, C₄₄ = 63.3.", "A polycrystal, by Hill's mean: bulk modulus 159 GPa, shear modulus 53.9 GPa, Young's modulus 145 GPa, Poisson's ratio 0.35."]}, "run_times": {"this_calculation": ["Our DFT code, LDA relaxation in a fixed cell for the elastic constants, 3 runs (14 atoms, 12×12×12 k-mesh, spin-polarised): from 23 s (2 steps) to 2.2 min (4 steps) on 16 vCPUs, summing to 4.6 min."]}}